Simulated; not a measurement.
{"formula": "Ba2CaYCo8O14", "space_group": "P1", "property": "Bader charges", "method": {"name": "r²SCAN+U (U = 2.3 eV on Co), with Bader's analysis of the density", "program": "our DFT code", "known_error": "In our tests on over 100 crystals, our DFT code's and VASP's mean charges of an element differed by 0.01 e in the median, and by about 0.3 e at most, in perchlorates, where our DFT code's match a calculation with all the electrons."}, "notes": ["Sites are numbered by element in the order of the structure's list, and are given only where an element's atoms differ by 0.05 e or more.", "A Bader charge is not an oxidation state: in a salt it's usually smaller, and in an alloy it also counts how the atoms share the space.", "Our own script averages the atoms' charges, and gives any maximum of the density on a bond between two like atoms of a non-metal or metalloid to those atoms.", "The remaining notes are on the crystal's structure and ground state.", "In our tests on oxides, the gap in r²SCAN with a U missed measured ones by 0.5 eV on average, and was about as often too wide as too narrow.", "r²SCAN+U can choose the wrong magnetic order, or give one to a crystal that really has none.", "With a U, an order of the d orbitals can distort a crystal far more than it really does."], "caution": "The crystal's structure or ground state is in some doubt; see the notes after the results.", "values": {"mean_charges_e": {"Ba": 1.6, "Ca": 1.61, "Y": 2.25, "Co": 1.39, "O": -1.3}, "charges_of_unlike_sites_e": {"Co1": 1.28, "Co2": 1.56, "Co3": 1.3, "Co4": 1.57, "Co5": 1.58, "Co6": 1.28, "Co7": 1.29, "Co8": 1.3, "O1": -1.36, "O2": -1.25, "O3": -1.36, "O4": -1.34, "O5": -1.29, "O6": -1.27, "O7": -1.3, "O8": -1.27, "O9": -1.26, "O10": -1.36, "O11": -1.26, "O12": -1.29, "O13": -1.27, "O14": -1.32}, "mean_basin_volumes_Å3": {"Ba": 24.6, "Ca": 11.7, "Y": 12.4, "Co": 10.4, "O": 14.1}}, "structure": {"cell": {"a": 6.273, "b": 6.333, "c": 10.253, "alpha": 89.43, "beta": 89, "gamma": 60.52}, "sites": [["Ba", "1a", 0, 0, 0], ["Ba", "1a", 0.3128, 0.3357, 0.4889], ["Ca", "1a", 0.9898, 0.0112, 0.6224], ["Y", "1a", 0.3217, 0.3372, 0.1239], ["Co", "1a", 0.3171, 0.8264, 0.3108], ["Co", "1a", 0.4728, 0.5086, 0.8075], ["Co", "1a", 0.4993, 0.0139, 0.8057], ["Co", "1a", 0.6444, 0.6763, 0.5517], ["Co", "1a", 0.6551, 0.6703, 0.0556], ["Co", "1a", 0.8118, 0.861, 0.3086], ["Co", "1a", 0.837, 0.334, 0.3076], ["Co", "1a", 0.9959, 0.4902, 0.8065], ["O", "1a", 0.1397, 0.6798, 0.2361], ["O", "1a", 0.1511, 0.6878, 0.7722], ["O", "1a", 0.1864, 0.1672, 0.2663], ["O", "1a", 0.1942, 0.1878, 0.7176], ["O", "1a", 0.3312, 0.7571, 0.496], ["O", "1a", 0.4581, 0.5479, 0.9929], ["O", "1a", 0.4908, 0.9878, 0.9968], ["O", "1a", 0.6519, 0.671, 0.7407], ["O", "1a", 0.6602, 0.6735, 0.238], ["O", "1a", 0.6757, 0.1778, 0.2261], ["O", "1a", 0.68, 0.1898, 0.7816], ["O", "1a", 0.739, 0.8963, 0.4981], ["O", "1a", 0.8293, 0.3618, 0.4955], ["O", "1a", 0.9733, 0.4567, 0.9977]], "relaxed_in": "r²SCAN+U (U = 2.3 eV on Co)", "starting_structure": "a calculated one from the Materials Project"}, "ground_state": {"method": "r²SCAN+U", "program": "our DFT code", "energy_above_hull_meV_per_atom": 18, "magnetic_order": "antiferromagnetic"}, "notes_on_the_results": {"notes": ["The remaining notes are on the crystal's structure and ground state.", "The crystal's relaxation began in space group Cm with 26 atoms in the primitive cell, and didn't keep that symmetry."]}, "run_times": {"this_property": ["Our DFT code, r²SCAN+U single point with Bader charges (52 atoms, 72 k-points, spin-polarised): 13 min on 16 vCPUs (AMD EPYC)."]}}